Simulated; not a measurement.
{"formula": "LiTlMn2Cl6", "space_group": "C2/c", "property": "orbital make-up of the electronic states", "method": {"name": "r²SCAN+U+rVV10 (U = 1.7 eV on Mn), with Löwdin's projections of the states", "program": "our DFT code", "known_error": "In our tests on eleven compounds of Cr to Ni, VASP's U, which acts on other orbitals than our DFT code's, gave the d states 1 to 9 points more of the valence edge, in one made the lowest empty state another band's, and moved the d states' centre up by up to 0.4 eV and the anion's p down by up to 0.6 in the five where those were compared, while another choice of orbitals often changes a share by 10 to 60% of itself."}, "notes": ["Our DFT code projects the states on free atoms' orbitals, made orthogonal by Löwdin's method, and our own script averages over energy, so counts and shares are approximate.", "A shell's centre is the mean energy of the middle 80% of its filled states, over all its element's atoms, and its marks are the means around their 10% and 90% points. Its count includes its share of the bonds, so a formally empty shell has one too.", "Energies are from the valence-band top, and states are counted down to −12 eV, or −17 for Tl 6s, Tl 6p and Cl 3p. A shell may have gaps between its marks, so its centre is a mean and needn't be a level. Weight in a distant band can pull a mark far out, and the centre too.", "The U lowers the filled states of the shell that it acts on and raises the empty ones, so these figures depend on its size.", "The shares of the highest filled and the lowest empty state are means over any states that are degenerate with them. Those within 0.3 eV can differ, since a flatter band nearby can outweigh that state.", "The rest of the states lies in shells that aren't named, such as most elements' outer s, or in no orbital, as between the atoms. Most metals' empty p shells aren't projected on, so their neighbours' counts and shares take in part of that weight.", "These states are calculated without spin–orbit coupling, which would split Tl 6p.", "The remaining notes are on the crystal's structure and ground state.", "In our tests on five chlorides and bromides, the gap in r²SCAN with a U was up to 1.5 eV too narrow.", "With spin–orbit coupling a gap in r²SCAN+U+rVV10 is usually too narrow, so it needn't be nearer the real one than the gap without.", "r²SCAN+U+rVV10 can choose the wrong magnetic order, or give one to a crystal that really has none."], "caution": "The crystal's structure or ground state is in some doubt; see the notes after the results.", "structure": {"cell": {"a": 13.253, "b": 11.876, "c": 7.495, "beta": 112.15}, "sites": [["Li", "4e", 0, 0.1769, 0.25], ["Tl", "4e", 0, 0.8402, 0.25], ["Mn", "8f", 0.186, 0.4343, 0.6946], ["Cl", "8f", 0.1231, 0.2703, 0.5139], ["Cl", "8f", 0.1216, 0.057, 0.1672], ["Cl", "8f", 0.13, 0.4138, 0.9658]], "relaxed_in": "r²SCAN+U+rVV10 (U = 1.7 eV on Mn)", "starting_structure": "a calculated one from the Alexandria database"}, "values": {"filled_shells": {"Tl 6s": {"electrons_per_atom": 2.0, "centre_eV": -2.85, "lower_mark_eV": -4.6, "upper_mark_eV": -0.2}, "Tl 6p": {"electrons_per_atom": 0.8, "centre_eV": null, "lower_mark_eV": null, "upper_mark_eV": -1.4}, "Mn 3d": {"electrons_per_atom": 5.2, "centre_eV": -2.85, "lower_mark_eV": -4.1, "upper_mark_eV": -0.9}, "Cl 3p": {"electrons_per_atom": 5.6, "centre_eV": -2.25, "lower_mark_eV": -4.0, "upper_mark_eV": -0.8}}, "shares_within_0.3_eV_of_the_valence_band_top_percent": {"Cl 3p": 63, "Tl 6s": 31, "Mn 3d": 6, "the rest": 1}, "shares_within_0.3_eV_of_the_conduction_band_bottom_percent": {"Mn 3d": 78, "Tl 6p": 7, "Cl 3p": 3, "the rest": 11}, "shares_of_the_highest_filled_state_percent": {"Cl 3p": 64, "Tl 6s": 31, "Mn 3d": 4, "the rest": 1}, "shares_of_the_lowest_empty_state_percent": {"Tl 6p": 43, "Mn 3d": 27, "Cl 3p": 4, "the rest": 25}}, "ground_state": {"method": "r²SCAN+U+rVV10", "program": "our DFT code", "energy_above_hull_meV_per_atom": 102, "magnetic_order": "antiferromagnetic"}, "notes_on_the_results": {"notes": ["Part of Tl 6p lies far down, among the s bands, which pull its lower mark down to −14.5 eV, and can pull its centre too, which comes out at −5.06 eV, so neither is given as a value.", "The remaining notes are on the crystal's structure and ground state.", "The crystal's relaxation moved far from the starting structure."]}, "run_times": {"this_property": ["Our DFT code, r²SCAN+U+rVV10 single point with density of states (20 atoms, 36 k-points, 392-point k-mesh for the density of states, spin-polarised): 9.5 min on 16 vCPUs (Intel Xeon)."]}}